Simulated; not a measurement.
{"formula": "Y6Sb3PSe2", "space_group": "C2/m", "property": "electric field gradients and quadrupole couplings", "method": {"name": "r²SCAN+rVV10", "program": "dft", "known_error": "In our tests on 74 crystals, 83 quadrupole couplings of various elements lay typically 10% from the measured ones, and within 25% four times in five, though small ones can be far off."}, "notes": ["The gradients are for atoms at rest. Vzz is the tensor's principal value of largest size. A coupling is the size of eQVzz/h, for the isotope's tabulated quadrupole moment Q (Stone, IAEA, INDC(NDS)-0833, 2021). A site's number counts its element's sites in the structure's order.", "Spin–orbit coupling is left out, which can move the gradients at and beside Sb. In our tests it moved some heavy elements' by next to nothing, and Bi's in Bi₂Se₃ by over half."], "caution": "Some of these results are doubtful; see the notes after them.", "structure": {"cell": {"a": 18.358, "b": 4.201, "c": 8.431, "beta": 103.29}, "sites": [["Y", "4i", 0.1578, 0, 0.584], ["Y", "4i", 0.1673, 0, 0.0792], ["Y", "4i", 0.4998, 0, 0.2688], ["Sb", "2a", 0, 0, 0], ["Sb", "4i", 0.33, 0, 0.6656], ["P", "2c", 0, 0, 0.5], ["Se", "4i", 0.3333, 0, 0.1653]], "relaxed_in": "r²SCAN+rVV10", "starting_structure": "a calculated one from the Alexandria database"}, "values": {"sites": {"Y1": {"Vzz_1e21_V_per_m2": -3.34, "asymmetry": 0.26}, "Y2": {"Vzz_1e21_V_per_m2": 0.66, "asymmetry": 0.05}, "Y3": {"Vzz_1e21_V_per_m2": 3.14, "asymmetry": 0.02}, "Sb1": {"Vzz_1e21_V_per_m2": -4.1, "asymmetry": 0.46, "Vzz_axis": "at 16° to its shortest bond (to Y)", "isotope": "121Sb", "quadrupole_coupling_size_MHz": 53.8, "highest_NQR_line_MHz": 15.6}, "Sb2": {"Vzz_1e21_V_per_m2": 2.33, "asymmetry": 0.74, "Vzz_axis": "at 72° to its shortest bond (to Y)", "isotope": "121Sb", "quadrupole_coupling_size_MHz": 30.6, "highest_NQR_line_MHz": 8.46}, "P": {"Vzz_1e21_V_per_m2": -0.81, "asymmetry": 0.14}, "Se": {"Vzz_1e21_V_per_m2": -3.1, "asymmetry": 0.04}}}, "ground_state": {"method": "r²SCAN+rVV10", "program": "dft", "energy_above_hull_meV_per_atom": 35, "magnetic_order": "none"}, "notes_on_the_results": {"notes": ["By Löwdin's projections, Sb1's p orbital along the axis of Vzz holds 1.34 electrons, and the two across it 1.33 each on average; Sb2's p orbital along the axis of Vzz holds 1.33 electrons, and the two across it 1.33 each on average. These counts move charge from anions to cations, so they compare only between sites with like neighbours, and to about 0.03 electron. In our tests an imbalance of under 0.2 electron followed the gradient poorly.", "At Y1, Y2, Y3, P and Se, a coarser mesh of k-points may change the gradient by up to a quarter, or by 0.04 × 10²¹ V/m² where it is small."]}, "run_times": {"this_property": ["r²SCAN+rVV10 single point with electric field gradients, 2 runs (12 atoms): 20 s (288 k-points) and 30 s (600 k-points) on 16 vCPUs (AMD EPYC).", "r²SCAN+rVV10 single point (12 atoms, 288 k-points): 25 s on 16 vCPUs (AMD EPYC).", "Together these used 20 vCPU-minutes."]}}